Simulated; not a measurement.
{"material": "amorphous In₄₅Ga₂₈Ge₂₇ oxide", "nominal_atomic_percent": {"Ga": 10.63, "Ge": 10.25, "In": 17.08, "O": 62.05}, "how_its_cells_were_made": "The learned potential PET-MAD-S 1.6 cooled 6 melts of about 101 atoms (starting temperature 3500 to 3900 K) at 77 to 85 K/ps, with its pressure corrected to DFT's, to 45% of their starting temperature, and then to 300 K in a few ps. VASP, in r²SCAN+rVV10 without spin, then relaxed each glass's atoms and volume at 0 K. Springs kept the hot anions from pairing. So fast a quench leaves more disorder than a real glass has, and the composition may really crystallise or unmix.", "cell": "Number 4 of 6. One cell's values scatter about the glass's.", "atoms_in_the_cell": {"Ga": 11, "Ge": 10, "In": 17, "O": 62}, "structure": {"method": "A learned potential's quench, last relaxed in r²SCAN+rVV10 by our DFT code.", "cubic_cell_side_angstrom": 10.902, "positions_angstrom": {"Ga": [[1.27, 9.49, 9.72], [9.18, 10.45, 5.2], [9.12, 6.44, 0.81], [9.21, 0.55, 2.49], [2.43, 6.87, 5.02], [3.28, 8.19, 7.57], [8.56, 7.69, 3.65], [6.96, 1.35, 8.99], [5.17, 5.95, 8.74], [8.91, 4.08, 9.46], [7.85, 9.73, 0.05]], "Ge": [[4.07, 1.58, 10.45], [1.98, 0.25, 1.59], [0.71, 4.74, 6.5], [5.65, 9.05, 2.43], [3.35, 5.47, 0.48], [5.71, 6.6, 4.38], [7.89, 6.93, 9.2], [2.92, 2.05, 5.68], [8.8, 2.68, 6.67], [6.52, 0.2, 4.47]], "In": [[4.55, 3.51, 3.02], [6.4, 4.15, 0.21], [0.63, 1.02, 7.53], [10.9, 5.95, 3.13], [10.61, 8.17, 6.99], [8.55, 5.68, 6.11], [2.97, 3.75, 8.54], [0.77, 6.14, 9.86], [9.67, 1.19, 10.13], [0.65, 3.58, 1.03], [10.82, 2.33, 4.1], [6.67, 8.6, 6.91], [7.78, 3.91, 3.18], [3.96, 0.07, 7.88], [5.76, 3.17, 6.15], [2.42, 8.21, 1.91], [1.4, 10.23, 4.82]], "O": [[8.9, 5.82, 3.98], [7.09, 5.3, 9.35], [3.9, 3.36, 4.92], [5.3, 0.66, 9.51], [3.57, 0.87, 1.07], [0.43, 8.02, 9.0], [9.19, 2.38, 2.69], [2.36, 10.11, 2.98], [4.91, 5.72, 10.65], [0.0, 5.7, 0.97], [6.23, 7.56, 8.7], [8.57, 7.57, 7.66], [4.87, 4.3, 7.81], [6.45, 9.88, 1.16], [1.97, 5.18, 5.39], [9.23, 10.76, 0.82], [10.28, 3.18, 10.38], [3.3, 4.86, 2.09], [7.25, 10.37, 5.96], [7.98, 5.09, 1.32], [4.4, 1.62, 6.64], [2.36, 6.94, 0.26], [1.57, 9.69, 0.62], [4.43, 7.98, 1.91], [9.24, 1.44, 5.44], [0.36, 0.1, 9.35], [4.18, 7.25, 4.74], [10.53, 10.89, 3.75], [3.48, 6.54, 8.24], [6.69, 6.75, 5.85], [7.73, 3.78, 5.44], [1.43, 7.38, 3.54], [1.92, 8.26, 6.18], [9.18, 8.52, 5.13], [4.59, 3.2, 10.55], [10.45, 3.61, 5.78], [4.69, 9.23, 6.95], [2.3, 0.3, 6.48], [6.14, 1.85, 4.41], [5.24, 10.1, 3.78], [6.69, 7.77, 3.33], [7.16, 2.06, 7.33], [10.58, 6.23, 6.27], [9.61, 7.65, 2.17], [10.7, 10.19, 6.4], [7.7, 2.68, 10.08], [0.79, 1.48, 1.47], [2.17, 4.41, 10.5], [1.09, 4.86, 8.21], [1.84, 2.87, 6.88], [0.58, 3.99, 3.04], [5.91, 5.01, 3.79], [7.98, 10.76, 9.41], [8.19, 7.91, 10.68], [9.44, 5.92, 9.79], [9.75, 1.88, 8.02], [8.86, 4.26, 7.65], [2.86, 9.47, 8.86], [7.95, 10.57, 3.54], [6.22, 3.06, 1.96], [1.88, 1.55, 4.33], [2.83, 1.65, 9.19]]}}, "density": {"method": "The volume that VASP's r²SCAN+rVV10 gave after the learned potential's quench.", "known_error": "It was 4% from the measured density (root mean square) in 45 oxide glasses and dense films.", "g_per_cm3": 5.69}, "thermal_conductivity": {"method": "Calculated by the harmonic theory of Allen and Feldman, in r²SCAN+rVV10 without spin, by our plane-wave PAW DFT code. That relaxed the cell's atoms again at its volume, to 0.003 eV/Å, and found its force constants by perturbation theory, at 500 eV and Γ. They were interpolated to 4×4×4 wavevectors, with the long-ranged forces of the Born charges. A mode's diffusivity sums its couplings to the others by the heat flux, and we gave that sum's delta function a Gaussian's standard deviation of 1.1 meV, which is four spacings of the lower half of the modes. The modes have Bose–Einstein statistics, and the structure is frozen at every temperature. Anharmonicity, the long free paths of sound waves, any electrons' heat and a film's interfaces are left out.", "known_error": "It usually reads low, and it failed its check on films. For about 55 bulk oxide glasses at room temperature, it gave a median 0.8 of the measured value, and 0.65 to 1.1 for eight in ten. About a quarter of those were measured as diffusivities, which we multiplied by our own heat capacities. For 19 oxide and nitride films the median was 0.8 too, but that range was 0.5 to 1.6, and it predicted the changes between one laboratory's films no better than assuming none. In–Zn and In–Ga–Zn oxides read 0.45 to 0.75, and no oxide of Hf or Zr could be checked. Other temperatures are nearly unchecked, and the cold values can be much lower still, as Si₃N₄'s was at 100 K.", "at_300_k_w_per_m_k": 0.687, "along_x_y_and_z_at_300_k_w_per_m_k": [0.668, 0.724, 0.668], "by_temperature_w_per_m_k": {"100 K": 0.405, "150 K": 0.52, "200 K": 0.597, "250 K": 0.65, "300 K": 0.687, "400 K": 0.733, "500 K": 0.758, "600 K": 0.773}}, "dielectric_response": {"method": "Perturbation theory in r²SCAN+rVV10 by our DFT code, on a shifted 2×2×2 mesh, with the ions' part from the harmonic modes at Γ. One soft mode can dominate that part in a cell.", "known_error": "These weren't themselves checked against measurements. In 356 oxide cells both constants were a median 2% above those of a method in VASP, whose static constant erred by about 25% against measured oxides. That one was 1.6 to 1.8 times too high for five of nine films with much La or Zr, and only 0.4 to 0.6 of the four highest measured constants, those of Nb₂O₅, SrTa₂O₆, LaLuO₃ and a bismuth borate.", "electronic_dielectric_constant": 3.76, "static_dielectric_constant": 12.2, "mean_born_charges_e": {"Ga": 2.93, "Ge": 3.46, "In": 3.29, "O": -1.98}}, "run_times": ["r²SCAN+rVV10 relaxation, perturbation theory with a field and Allen–Feldman sums in our DFT code (100 atoms): 630 s on 16 vCPUs (AMD EPYC)."]}